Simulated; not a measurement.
{"formula": "NaYbMo2O8", "space_group": "I-4", "property": "orbital make-up of the electronic states", "method": {"name": "r²SCAN, with Löwdin's projections of the states", "program": "our DFT code", "known_error": "In our tests on 61 crystals, our DFT code and VASP agreed within 0.05 eV on a centre and 1 point on a share nine times in ten, but another choice of orbitals often changes a share by 10 to 60% of itself, and typically moves a centre by 0.1 eV, or by 0.3 for an early metal's d and 0.7 for a metal's p."}, "notes": ["Our DFT code projects the states on free atoms' orbitals, made orthogonal by Löwdin's method, and our own script averages over energy, so counts and shares are approximate.", "The values leave out spin–orbit coupling.", "The remaining notes are on the crystal's structure and ground state.", "r²SCAN binds trivalent Yb too weakly, by about 0.6 eV for each Yb atom beyond its usual error, and divalent YbCl₂ by 0.4, in our tests against measurement. It also puts Yb's filled 4f levels too high, which narrows the gap of a compound of divalent Yb or closes it.", "Beside the open 4f shell of trivalent Ce, Eu or Yb, the gap in r²SCAN usually opens at the 4f levels, and was 4 to 8 times too narrow in our tests on five oxides.", "r²SCAN can choose the wrong magnetic order, or give one to a crystal that really has none."], "caution": "The crystal's structure or ground state is in some doubt; see the notes after the results.", "structure": {"cell": {"a": 5.146, "c": 11.139}, "sites": [["Na", "2a", 0, 0, 0], ["Yb", "2c", 0, 0.5, 0.25], ["Mo", "2b", 0, 0, 0.5], ["Mo", "2d", 0, 0.5, 0.75], ["O", "8g", 0.1481, 0.2442, 0.41], ["O", "8g", 0.1654, 0.7458, 0.8321]], "relaxed_in": "r²SCAN", "starting_structure": "a guess, made by putting other elements into another crystal's structure, and relaxing or resizing it with learned potentials"}, "values": {"filled_shells": null, "shares_of_the_band_edges_percent": null}, "ground_state": {"method": "r²SCAN", "program": "our DFT code", "energy_above_hull_meV_per_atom": 0, "magnetic_order": "ferromagnetic", "kind_of_order_is_decided_in_this_method": false}, "notes_on_the_results": {"notes": ["A run for this analysis departs from the ground state's: the energy differs by over 25 meV per atom and the bands overlap by at least 0.05 eV where they had a gap of 0.77, though this report still divides filled states from empty ones at the valence-band top. So one of the two isn't converged, or they are in different states. For that reason its figures, which follow, don't count as the crystal's values. Filled states per atom, of the shells that this analysis covers, with their centre, and in brackets their mean energies around the 10% and the 90% mark: Yb 5d, 1.1 electrons at −3.62 eV (−5.20 to −1.45); Yb 4f, 13.9 electrons at −1.50 eV (−2.51 to −0.24); Mo 4d, 3.4 electrons at −4.35 eV (−5.25 to −2.85); O 2p, 4.8 electrons at −2.58 eV (−4.84 to −0.77). Energies are from the valence-band top, and states are counted down to −12 eV. A shell may have gaps between its marks, and a little weight in a distant band can pull either one far out. The d shell of Yb is wide enough to take in part of its neighbours' states, so its count can be too high.", "A run for this analysis departs from the ground state's: the energy differs by over 25 meV per atom and the bands overlap by at least 0.05 eV where they had a gap of 0.77, though this report still divides filled states from empty ones at the valence-band top. So one of the two isn't converged, or they are in different states. For that reason its figures, which follow, don't count as the crystal's values. States within 0.3 eV of the valence-band top: 91% Yb 4f, 8% O 2p and 1% Mo 4d. The highest filled state itself is 79% Yb 4f and 20% O 2p. States within 0.3 eV of the conduction-band bottom: 86% Yb 4f and 13% O 2p. The lowest empty state itself is 88% Yb 4f, 11% O 2p and 1% Mo 4d. The analysis covers only Yb 5d, Yb 4f, Mo 4d and O 2p, so any other shell, such as the s of Na, Yb and Mo, counts among the other orbitals, however large its part. The other spin's edge lies 0.06 eV below the top and 2.66 eV above the bottom. The top and the bottom have the same spin.", "The remaining notes are on the crystal's structure and ground state.", "The magnetic order is undecided, since the lowest states are too close to rank with confidence."]}, "run_times": {"this_property": ["Our DFT code, r²SCAN single point with density of states, 2 runs (12 atoms, 12×12×12 k-mesh for the density of states, spin-polarised): 2.6 min (9×9×9 k-mesh) and 2.7 min (6×6×6 k-mesh) on 16 vCPUs."]}}